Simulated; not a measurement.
{"subject": "A step of wet etching: the In–As bond of In(OH)₂(H₂O)–AsH₂, attacked in water by HF, with 3 further water molecules", "context": "The cluster is a free molecule that stands for one site of InAs, with no lattice to hold it. A metal starts with at most four neighbours here, fewer than it has in many solids, and so may react far more easily than its film. Its levels include its uptake of water, which is taken to be fast, so they aren't like for like with a nonmetal's. It can take up only the case's own few waters, which it shares with any second metal, so it may still have too few. The etchant is met in dilute HF. Clusters and etchants are crossed systematically, so this needn't be a workable etch, and one step's rate isn't a film's etch rate.", "cluster_smiles": "[OH][In:1]([OH])(<-[OH2])[AsH2:2]", "etchant_smiles": "[FH:3]", "numbered_atoms": "1 is the centre, 2 leaves it, and 3 or an atom like it attacks. Protons on N, O, S and halogens are free to move, so the names are of the starting forms.", "total_charge": 0, "method": {"search": "A learned potential (OrbMol-v2), with a correction for the solvent that we fitted to DFT, searched at random for the complexes, intermediates and saddles, with protons passing directly or by way of the other molecules. It kept only paths on which the named etchant breaks the named bond, though a water may bind the centre too, and which leave the cluster's other bonds whole. So an attack by another of the molecules, on another bond or on a capping group may be faster. Most of that search ran on a quicker network that we taught to copy the potential, which then refined the lowest. A second search tried more of the waters on each metal, and other ways of sharing them and their protons, at the minima and saddles of the likelier paths, and a third did so again at those that then seemed to decide the barrier. DFT converged those that seemed clearly lower, and ωB97M-V chose among them. B3LYP-D4 binds each of a metal's ligands about 10 kJ/mol more weakly than ωB97M-V. That, and its liking for H₃O⁺, were then allowed for in choosing those forms, the paths and the side wells. All structures are closed shells, so no path by way of radicals, or of the solid's own electrons and holes, was searched.", "structures_and_vibrations": "B3LYP-D4 in PySCF, in a C-PCM continuum of water with SMD's radii (but at least 2 Å for metals), then converged the lowest candidates, followed each saddle downhill to both its ends by relaxations in short steps, and gave the vibrations, by differences of its forces. Its basis is def2-SVP on H to F, and def2-TZVP on heavier atoms without the main groups' f functions, with diffuse functions on N, chalcogens and halogens. Every structure, vibration and energy here is from DFT or beyond. ", "energies": "Final energies are single points by PySCF, in the def2-TZVPD basis with density fitting, in SMD's continuum of water at 25 °C, with SMD18's radii for Br and I and at least 2 Å for each metal. Elements past Kr have def2's scalar-relativistic core potentials, and there is no other relativity, no spin–orbit coupling and no counterpoise correction. The second continuum is C-PCM, with 1.2 times the van der Waals radii (1.32 Å for H, and at least 2.4 Å for metals) and no surface tensions. The values in a vacuum are on the same structures. There most ions with two or more negative charges don't bind their last electrons, which only the basis holds in. CCSD(T) is a composite estimate of its basis limit in a vacuum, with ωB97M-V's solvation energy added: Hartree–Fock in quadruple zeta, MP2's correlation extrapolated from triple and quadruple zeta (both by PySCF), and Psi4's DLPNO-CCSD(T) less its local MP2 in triple zeta, with its normal cut-offs, but for a tight one on pairs and looser ones on triples. The bases are jun-cc-pV(n+d)Z for H, B to F and Al to Cl, cc-pwCVnZ for the d block, and aug-cc-pwCVnZ less its highest diffuse shell for the heavier p block, with core potentials from Cu on. The d block's outer cores and the heavier p block's d shells are correlated, and other cores are frozen. On 14 small reactions of ours, the local approximation was 0.014 eV (0.6% of their mean size) from canonical CCSD(T) on average, and at most 0.04 eV (3%), and bound every complex a little too weakly.", "charges_and_bond_orders": "Charges, Wiberg's bond orders (both in intrinsic atomic orbitals) and frontier levels are ωB97M-V's in SMD. Atoms are numbered by their lines in that point's own structure, and angles are in degrees.", "free_energies": "A free energy adds to each method's energy the zero-point and thermal terms of a rigid rotor and harmonic oscillator, with Grimme's free-rotor entropy for soft modes, at 1 mol/L. Each state is the lowest arrangement that was found for it, with no symmetry number or entropy of conformers, so values are for one bond. Changes of conformer and of hydrogen bonds, the moves of protons away from an intermediate's centre or within the reactants' and products' complexes, and a metal's uptake of water are all taken to be fast.", "barriers_and_rates": "The barrier is the largest rise in free energy along the path, from the separate reactants, their complex, or any intermediate that is reached before that rise's top. B3LYP-D4, with estimated thermal terms, judges which minima off the path are so reached. But where such a minimum seemed deep enough to raise the barrier, and its way in lay within about 30 kJ/mol of that top, ωB97M-V at 25 °C settles it for all methods. Every method's barrier is along the path that is lowest by ωB97M-V, which needn't be its own lowest. Rates are Eyring's, with no tunnelling or recrossing. The continuum is that of pure water at 25 °C at every temperature, which is a rough stand-in for a hot or concentrated bath, and its own entropy is counted in the energy. Bringing molecules together costs a gas's entropy here, so a barrier from the separate reactants probably grows too fast with temperature, by roughly 15 kJ/mol in 100 K, and these rates give no reliable activation energy."}, "known_errors": "These calculations missed their check against measurements, in every method. On 31 measured rates of molecules in water, ωB97M-V's barriers are 13 kJ/mol (17%) off on average, which is over a hundredfold in rate. It orders 49 of 53 clearly different pairs of molecules' rates rightly, but its differences are about as far off as the measured ones are large. Against 19 etch rates of Si, Ge and their compounds, each taken as one site's barrier, it's 27 kJ/mol (30%) off, and orders only 16 of 21 clear pairs rightly, so it doesn't predict selectivities. Its 22 activation energies are 30 kJ/mol (51%) too low on average. No molecule tested an oxidation, fluoride's attack on Si, or any bond of Si or Ge but Si–O, and nothing tested HfO₂, ZrO₂, a low-k film or any III–V compound but AlN. For metals, ωB97M-V's barriers are 15 kJ/mol (29%) too low on average for eight exchanges on dissolved Al and Ga. Against nine etch rates of metals' oxides they are 44 (54%) too low, and order only 8 of 14 clear pairs rightly. In our own tests, three new searches in place of the one, with an earlier and less thorough way of following them up, moved 102 barriers by 4 kJ/mol (6%) on average, 13 of them by over 10, and by at most 26. Converging and vibrating the structures again in a triple-zeta basis on every atom moved 21 smaller cases' barriers by 1.2 kJ/mol (1.4%) on average, and by at most 4. The forces leave out the grid's response. Adding it, on a finer grid, moved 34 structures' free energies by 0.3 kJ/mol on average (0.4% of a typical barrier), and by at most 3.", "separate_reactants": {"about": "The zero of every level is the cluster alone at 1 mol/L, and the etchant together with its waters at 1 mol/L, each in the continuum. Its metal has taken up no more water there, so the other levels include any that it then binds.", "cluster": {"centre": "In2", "centre's_charge": 1.33, "centre's_neighbours": [{"atoms": "In2–As5", "group": "AsH₂, which leaves", "length_ang": 2.59, "bond_order": 0.94, "charge": -0.16}, {"atoms": "In2–O1", "group": "OH", "length_ang": 2.078, "bond_order": 0.55, "charge": -1.02, "hydrogen_bonds_accepted": 0, "angle_from_the_leaving_atom": 128}, {"atoms": "In2–O3", "group": "OH₂", "length_ang": 2.346, "bond_order": 0.23, "charge": -0.73, "hydrogen_bonds_accepted": 0, "angle_from_the_leaving_atom": 106}, {"atoms": "In2–O4", "group": "OH", "length_ang": 2.08, "bond_order": 0.55, "charge": -1.02, "hydrogen_bonds_accepted": 0, "angle_from_the_leaving_atom": 128}], "highest_filled_eV": -8.872, "lowest_empty_eV": 0.272}, "etchant_with_its_waters": {"molecules": "HF + 3 H₂O", "highest_filled_eV": -11.694}}, "mechanism": "binding first: the metal takes a new group, beside its waters or in place of one, and the bond breaks afterwards", "lowest_path_found": [{"point": "the reactants' complex", "molecules": "AsInH₉O₄⁺ + F⁻ + 2 H₂O", "free_energy_at_25_C_kJ_per_mol": {"ωB97M-V": -22.8, "PBE0-D3(BJ)": -20.8, "r²SCAN-D4": -31.1, "LC-ωPBE-D3(BJ)": -18.2, "CCSD(T)": -10.9, "ωB97M-V in C-PCM": -28.1}, "energy_without_thermal_terms_by_ωB97M-V_kJ_per_mol": -101.0, "centre": "In2", "centre's_charge": 1.3, "centre's_neighbours": [{"atoms": "In2–As5", "group": "AsH₂, which leaves", "length_ang": 2.584, "bond_order": 0.98, "charge": -0.13}, {"atoms": "In2–O1", "group": "OH", "length_ang": 2.085, "bond_order": 0.52, "charge": -0.95, "hydrogen_bonds_accepted": 1, "angle_from_the_leaving_atom": 137}, {"atoms": "In2–O3", "group": "OH₂", "length_ang": 2.261, "bond_order": 0.3, "charge": -0.76, "hydrogen_bonds_accepted": 0, "angle_from_the_leaving_atom": 118}, {"atoms": "In2–O4", "group": "OH₂", "length_ang": 2.352, "bond_order": 0.25, "charge": -0.76, "hydrogen_bonds_accepted": 0, "angle_from_the_leaving_atom": 104}, {"atoms": "In2–O9", "group": "OH₂", "length_ang": 2.41, "bond_order": 0.22, "charge": -0.74, "hydrogen_bonds_accepted": 0, "angle_from_the_leaving_atom": 100}]}, {"point": "held point 1", "what": "No lower saddle was found for this part, in which In2–F6 forms. In its place this is the structure relaxed with In2–F6 held apart, from which DFT falls to the bonded side when it's let go.", "force_left_on_that_bond_eV_per_ang": 0.01, "free_energy_at_25_C_kJ_per_mol": {"ωB97M-V": 16.7, "PBE0-D3(BJ)": 10.8, "r²SCAN-D4": 9.1, "LC-ωPBE-D3(BJ)": 15.3, "CCSD(T)": 21.9, "ωB97M-V in C-PCM": 11.1}, "energy_without_thermal_terms_by_ωB97M-V_kJ_per_mol": -43.8, "centre": "In2", "centre's_charge": 1.31, "centre's_neighbours": [{"atoms": "In2–As5", "group": "AsH₂, which leaves", "length_ang": 2.585, "bond_order": 0.96, "charge": -0.14}, {"atoms": "In2–O1", "group": "OH", "length_ang": 2.095, "bond_order": 0.51, "charge": -0.94, "hydrogen_bonds_accepted": 1, "angle_from_the_leaving_atom": 129}, {"atoms": "In2–O3", "group": "OH", "length_ang": 2.104, "bond_order": 0.5, "charge": -0.95, "hydrogen_bonds_accepted": 1, "angle_from_the_leaving_atom": 125}, {"atoms": "In2–O4", "group": "OH₂", "length_ang": 2.298, "bond_order": 0.27, "charge": -0.74, "hydrogen_bonds_accepted": 0, "angle_from_the_leaving_atom": 108}, {"atoms": "In2–F6", "group": "FH", "length_ang": 3.59, "bond_order": 0.03, "charge": -0.58, "hydrogen_bonds_accepted": 0, "angle_from_the_leaving_atom": 74}]}, {"point": "intermediate 1", "what": "an intermediate with the bond whole, and a new group other than water on the metal", "molecules": "AsInH₇O₃F + 3 H₂O", "free_energy_at_25_C_kJ_per_mol": {"ωB97M-V": 0.8, "PBE0-D3(BJ)": -2.7, "r²SCAN-D4": -12.9, "LC-ωPBE-D3(BJ)": 0.3, "CCSD(T)": 11.1, "ωB97M-V in C-PCM": -10.7}, "energy_without_thermal_terms_by_ωB97M-V_kJ_per_mol": -53.5, "centre": "In2", "centre's_charge": 1.29, "centre's_neighbours": [{"atoms": "In2–As5", "group": "AsH₂, which leaves", "length_ang": 2.59, "bond_order": 0.95, "charge": -0.16}, {"atoms": "In2–O1", "group": "OH", "length_ang": 2.103, "bond_order": 0.49, "charge": -0.94, "hydrogen_bonds_accepted": 1, "angle_from_the_leaving_atom": 132}, {"atoms": "In2–O3", "group": "OH", "length_ang": 2.107, "bond_order": 0.49, "charge": -0.95, "hydrogen_bonds_accepted": 1, "angle_from_the_leaving_atom": 128}, {"atoms": "In2–O4", "group": "OH₂", "length_ang": 2.393, "bond_order": 0.22, "charge": -0.75, "hydrogen_bonds_accepted": 0, "angle_from_the_leaving_atom": 98}, {"atoms": "In2–F6", "group": "FH", "length_ang": 2.445, "bond_order": 0.18, "charge": -0.57, "hydrogen_bonds_accepted": 0, "angle_from_the_leaving_atom": 92}], "imaginary_modes_counted_as_real_per_cm": ["7i"]}, {"point": "saddle 1", "what": "Between the two ends of its descents, H17 moves from O7 to As5, H21 moves from F6 to O9 and H22 moves from O9 to O7.", "unstable_mode_per_cm": "1096i", "that_mode_mostly_changes": ["O7–H17", "As5–H17"], "free_energy_at_25_C_kJ_per_mol": {"ωB97M-V": 64.1, "PBE0-D3(BJ)": 57.3, "r²SCAN-D4": 46.2, "LC-ωPBE-D3(BJ)": 49.9, "CCSD(T)": 77.0, "ωB97M-V in C-PCM": 64.3}, "energy_without_thermal_terms_by_ωB97M-V_kJ_per_mol": 16.4, "centre": "In2", "centre's_charge": 1.41, "centre's_neighbours": [{"atoms": "In2–As5", "group": "AsH₃, which leaves", "length_ang": 2.607, "bond_order": 0.72, "charge": 0.03}, {"atoms": "In2–O1", "group": "OH", "length_ang": 2.079, "bond_order": 0.56, "charge": -1.01, "hydrogen_bonds_accepted": 0, "angle_from_the_leaving_atom": 126}, {"atoms": "In2–O3", "group": "OH", "length_ang": 2.104, "bond_order": 0.49, "charge": -0.95, "hydrogen_bonds_accepted": 1, "angle_from_the_leaving_atom": 119}, {"atoms": "In2–O4", "group": "OH₂", "length_ang": 2.43, "bond_order": 0.2, "charge": -0.76, "hydrogen_bonds_accepted": 0, "angle_from_the_leaving_atom": 91}, {"atoms": "In2–F6", "group": "F", "length_ang": 2.166, "bond_order": 0.33, "charge": -0.69, "hydrogen_bonds_accepted": 1, "angle_from_the_leaving_atom": 96}], "other_changing_bonds": [{"atoms": "As5–H17", "length_ang": 1.72, "bond_order": 0.59}, {"atoms": "O7–H17", "length_ang": 1.31, "bond_order": 0.33}]}, {"point": "intermediate 2", "what": "an intermediate with the bond whole, and a new group other than water on the metal", "molecules": "AsInH₇O₃F + 3 H₂O", "free_energy_at_25_C_kJ_per_mol": {"ωB97M-V": 15.6, "PBE0-D3(BJ)": 19.8, "r²SCAN-D4": 10.2, "LC-ωPBE-D3(BJ)": 3.1, "CCSD(T)": 20.9, "ωB97M-V in C-PCM": 16.7}, "energy_without_thermal_terms_by_ωB97M-V_kJ_per_mol": -42.1, "centre": "In2", "centre's_charge": 1.51, "centre's_neighbours": [{"atoms": "In2–As5", "group": "AsH₃, which leaves", "length_ang": 2.772, "bond_order": 0.5, "charge": 0.3}, {"atoms": "In2–O1", "group": "OH", "length_ang": 2.081, "bond_order": 0.52, "charge": -0.94, "hydrogen_bonds_accepted": 1, "angle_from_the_leaving_atom": 94}, {"atoms": "In2–O3", "group": "OH", "length_ang": 2.083, "bond_order": 0.52, "charge": -0.94, "hydrogen_bonds_accepted": 1, "angle_from_the_leaving_atom": 96}, {"atoms": "In2–O4", "group": "OH₂", "length_ang": 2.275, "bond_order": 0.28, "charge": -0.75, "hydrogen_bonds_accepted": 0, "angle_from_the_leaving_atom": 175}, {"atoms": "In2–F6", "group": "F", "length_ang": 2.062, "bond_order": 0.43, "charge": -0.72, "hydrogen_bonds_accepted": 0, "angle_from_the_leaving_atom": 91}], "imaginary_modes_counted_as_real_per_cm": ["52i"]}, {"point": "saddle 2", "what": "Between the two ends of its descents, In2–As5 breaks.", "unstable_mode_per_cm": "40i", "that_mode_mostly_changes": ["In2–As5"], "free_energy_at_25_C_kJ_per_mol": {"ωB97M-V": 13.6, "PBE0-D3(BJ)": 29.0, "r²SCAN-D4": 12.7, "LC-ωPBE-D3(BJ)": 10.1, "CCSD(T)": 20.3, "ωB97M-V in C-PCM": 3.7}, "energy_without_thermal_terms_by_ωB97M-V_kJ_per_mol": -38.7, "note": "By ωB97M-V, with the thermal terms, it lies under a neighbouring minimum, and so is no barrier from that side.", "centre": "In2", "centre's_charge": 1.6, "centre's_neighbours": [{"atoms": "In2–As5", "group": "AsH₃, which leaves", "length_ang": 3.686, "bond_order": 0.1, "charge": 0.14}, {"atoms": "In2–O1", "group": "OH", "length_ang": 2.067, "bond_order": 0.54, "charge": -0.94, "hydrogen_bonds_accepted": 1, "angle_from_the_leaving_atom": 72}, {"atoms": "In2–O3", "group": "OH", "length_ang": 2.07, "bond_order": 0.54, "charge": -0.94, "hydrogen_bonds_accepted": 1, "angle_from_the_leaving_atom": 71}, {"atoms": "In2–O4", "group": "OH₂", "length_ang": 2.297, "bond_order": 0.27, "charge": -0.74, "hydrogen_bonds_accepted": 0, "angle_from_the_leaving_atom": 83}, {"atoms": "In2–F6", "group": "F", "length_ang": 2.047, "bond_order": 0.46, "charge": -0.72, "hydrogen_bonds_accepted": 0, "angle_from_the_leaving_atom": 173}, {"atoms": "In2–O8", "group": "OH₂", "length_ang": 2.303, "bond_order": 0.27, "charge": -0.74, "hydrogen_bonds_accepted": 0, "angle_from_the_leaving_atom": 95}]}, {"point": "the products' complex", "molecules": "InH₈O₅F + AsH₃ + H₂O", "free_energy_at_25_C_kJ_per_mol": {"ωB97M-V": 12.2, "PBE0-D3(BJ)": 34.6, "r²SCAN-D4": 12.7, "LC-ωPBE-D3(BJ)": 11.4, "CCSD(T)": 18.9, "ωB97M-V in C-PCM": 8.6}, "energy_without_thermal_terms_by_ωB97M-V_kJ_per_mol": -39.4, "centre": "In2", "centre's_charge": 1.59, "centre's_neighbours": [{"atoms": "In2–As5", "group": "AsH₃, which leaves", "length_ang": 4.638, "bond_order": 0, "charge": 0.13}, {"atoms": "In2–O1", "group": "OH", "length_ang": 2.098, "bond_order": 0.49, "charge": -0.95, "hydrogen_bonds_accepted": 1}, {"atoms": "In2–O3", "group": "OH₂", "length_ang": 2.341, "bond_order": 0.23, "charge": -0.72, "hydrogen_bonds_accepted": 0}, {"atoms": "In2–O4", "group": "OH₂", "length_ang": 2.307, "bond_order": 0.26, "charge": -0.74, "hydrogen_bonds_accepted": 0}, {"atoms": "In2–F6", "group": "F", "length_ang": 2.09, "bond_order": 0.42, "charge": -0.74, "hydrogen_bonds_accepted": 0}, {"atoms": "In2–O7", "group": "OH₂", "length_ang": 2.334, "bond_order": 0.23, "charge": -0.72, "hydrogen_bonds_accepted": 0}, {"atoms": "In2–O8", "group": "OH", "length_ang": 2.075, "bond_order": 0.55, "charge": -1.01, "hydrogen_bonds_accepted": 0}]}], "barrier": {"at_25_C_kJ_per_mol": {"ωB97M-V": 97.7, "PBE0-D3(BJ)": 95.6, "r²SCAN-D4": 87.4, "LC-ωPBE-D3(BJ)": 81.4, "CCSD(T)": 106.0, "ωB97M-V in C-PCM": 103.7}, "range_over_the_methods_kJ_per_mol": 24.6, "that_range_as_percent_of_ωB97M-V's_barrier": 25, "by_ωB97M-V_it_runs": "from intermediate 3, a side well that is reached more easily than that top, to saddle 1", "its_parts_by_ωB97M-V_kJ_per_mol": {"energy_in_a_vacuum": 150.2, "the_continuum": -30.6, "zero_point_energy": -19.9, "thermal_enthalpy": 0.8, "minus_T_times_entropy": -2.8}, "the_same_rise_by_the_structures'_B3LYP-D4_kJ_per_mol": 102.6}, "rates": [{"celsius": 25, "barrier_by_ωB97M-V_kJ_per_mol": 97.7, "log10_of_the_rate_per_second_with_1_mol_per_L_of_etchant": {"ωB97M-V": -4.3, "PBE0-D3(BJ)": -4.0, "r²SCAN-D4": -2.5, "LC-ωPBE-D3(BJ)": -1.5, "CCSD(T)": -5.8, "ωB97M-V in C-PCM": -5.4}}, {"celsius": 80, "barrier_by_ωB97M-V_kJ_per_mol": 97.0, "log10_of_the_rate_per_second_with_1_mol_per_L_of_etchant": {"ωB97M-V": -1.5, "PBE0-D3(BJ)": -1.2, "r²SCAN-D4": 0.0, "LC-ωPBE-D3(BJ)": 0.9, "CCSD(T)": -2.7, "ωB97M-V in C-PCM": -2.4}}], "another_path": {"mechanism": "binding first: the metal takes a new group, beside its waters or in place of one, and the bond breaks afterwards", "points": ["the reactants' complex", {"point": "saddle 3", "what": "Between the two ends of its descents, In2–F6 forms.", "unstable_mode_per_cm": "80i", "that_mode_mostly_changes": ["In2–F6"], "free_energy_at_25_C_kJ_per_mol": {"ωB97M-V": -8.7, "PBE0-D3(BJ)": -0.1, "r²SCAN-D4": -14.6, "LC-ωPBE-D3(BJ)": -2.7, "CCSD(T)": 2.2, "ωB97M-V in C-PCM": -18.0}, "energy_without_thermal_terms_by_ωB97M-V_kJ_per_mol": -77.1, "centre": "In2", "centre's_charge": 1.3, "centre's_neighbours": [{"atoms": "In2–As5", "group": "AsH₂, which leaves", "length_ang": 2.6, "bond_order": 0.92, "charge": -0.18}, {"atoms": "In2–O1", "group": "OH", "length_ang": 2.093, "bond_order": 0.54, "charge": -1.02, "hydrogen_bonds_accepted": 0, "angle_from_the_leaving_atom": 126}, {"atoms": "In2–O3", "group": "OH₂", "length_ang": 2.31, "bond_order": 0.25, "charge": -0.73, "hydrogen_bonds_accepted": 0, "angle_from_the_leaving_atom": 148}, {"atoms": "In2–O4", "group": "OH₂", "length_ang": 2.381, "bond_order": 0.23, "charge": -0.75, "hydrogen_bonds_accepted": 0, "angle_from_the_leaving_atom": 102}, {"atoms": "In2–F6", "group": "F", "length_ang": 2.559, "bond_order": 0.15, "charge": -0.67, "hydrogen_bonds_accepted": 3, "angle_from_the_leaving_atom": 86}, {"atoms": "In2–O8", "group": "OH₂", "length_ang": 2.371, "bond_order": 0.24, "charge": -0.75, "hydrogen_bonds_accepted": 0, "angle_from_the_leaving_atom": 95}], "other_imaginary_modes_counted_as_real_per_cm": ["32i"]}, {"point": "intermediate 3", "what": "an intermediate with the bond whole, and a new group other than water on the metal", "molecules": "AsInH₅O₂F + 4 H₂O", "free_energy_at_25_C_kJ_per_mol": {"ωB97M-V": -33.6, "PBE0-D3(BJ)": -38.3, "r²SCAN-D4": -41.2, "LC-ωPBE-D3(BJ)": -31.5, "CCSD(T)": -29.0, "ωB97M-V in C-PCM": -39.5}, "energy_without_thermal_terms_by_ωB97M-V_kJ_per_mol": -103.2, "centre": "In2", "centre's_charge": 1.34, "centre's_neighbours": [{"atoms": "In2–As5", "group": "AsH₂, which leaves", "length_ang": 2.582, "bond_order": 1.0, "charge": -0.1}, {"atoms": "In2–O3", "group": "OH₂", "length_ang": 2.237, "bond_order": 0.31, "charge": -0.75, "hydrogen_bonds_accepted": 0, "angle_from_the_leaving_atom": 115}, {"atoms": "In2–O4", "group": "OH", "length_ang": 2.095, "bond_order": 0.5, "charge": -0.89, "hydrogen_bonds_accepted": 2, "angle_from_the_leaving_atom": 129}, {"atoms": "In2–F6", "group": "F", "length_ang": 2.085, "bond_order": 0.4, "charge": -0.68, "hydrogen_bonds_accepted": 1, "angle_from_the_leaving_atom": 118}]}, {"point": "saddle 4", "what": "Between the two ends of its descents, H13 moves from O4 to As5.", "unstable_mode_per_cm": "905i", "that_mode_mostly_changes": ["O4–H13", "As5–H13"], "free_energy_at_25_C_kJ_per_mol": {"ωB97M-V": 68.2, "PBE0-D3(BJ)": 54.9, "r²SCAN-D4": 50.9, "LC-ωPBE-D3(BJ)": 51.7, "CCSD(T)": 78.5, "ωB97M-V in C-PCM": 76.2}, "energy_without_thermal_terms_by_ωB97M-V_kJ_per_mol": 11.1, "centre": "In2", "centre's_charge": 1.44, "centre's_neighbours": [{"atoms": "In2–As5", "group": "AsH₃, which leaves", "length_ang": 2.587, "bond_order": 0.77, "charge": 0.11}, {"atoms": "In2–O1", "group": "OH", "length_ang": 2.093, "bond_order": 0.51, "charge": -0.95, "hydrogen_bonds_accepted": 1, "angle_from_the_leaving_atom": 107}, {"atoms": "In2–O3", "group": "OH", "length_ang": 2.062, "bond_order": 0.6, "charge": -0.99, "hydrogen_bonds_accepted": 0, "angle_from_the_leaving_atom": 129}, {"atoms": "In2–F6", "group": "F", "length_ang": 2.099, "bond_order": 0.38, "charge": -0.69, "hydrogen_bonds_accepted": 1, "angle_from_the_leaving_atom": 107}], "other_changing_bonds": [{"atoms": "O4–H13", "length_ang": 1.386, "bond_order": 0.28}, {"atoms": "As5–H13", "length_ang": 1.669, "bond_order": 0.66}]}, "intermediate 2", "saddle 2", "the products' complex"], "barrier_at_25_C_kJ_per_mol": {"ωB97M-V": 101.8, "PBE0-D3(BJ)": 93.2, "r²SCAN-D4": 92.1, "LC-ωPBE-D3(BJ)": 83.2, "CCSD(T)": 107.6, "ωB97M-V in C-PCM": 115.7}}, "net_reaction": {"about": "That bond's reaction with the neutral reagent, between separate molecules in the continuum with no explicit water, each at 1 mol/L but for water, which is pure. Against eight measured equilibria, ωB97M-V's net reactions are 28 kJ/mol (109%) too favourable for the four in which HF replaces a borate's OH, and 6 (47%) off on average for the rest. Against the NBS tables (Wagman et al., J. Phys. Chem. Ref. Data 11, Suppl. 2, 1982), ωB97M-V in SMD hydrates a lone HF 14 kJ/mol (43%) too weakly, and a water 4 kJ/mol (16%) too strongly, which by itself makes the side with HF too high.", "smiles": "F + [OH][In]([OH])(<-[OH2])[AsH2] >> [AsH3] + [OH][In]([OH])(<-[OH2])[F]", "free_energy_at_25_C_kJ_per_mol": {"ωB97M-V": -2.2, "PBE0-D3(BJ)": 9.6, "r²SCAN-D4": -1.9, "LC-ωPBE-D3(BJ)": -8.7, "CCSD(T)": 0.4, "ωB97M-V in C-PCM": 1.5}, "energy_without_thermal_terms_by_ωB97M-V_kJ_per_mol": 9.4}, "other_saddles_or_held_points": {"about": "These are the structures' own B3LYP-D4 energies, with no thermal terms, above the reactants' complex. None is on the paths above.", "list": [{"between": ["intermediate 2", "an intermediate with the bond whole, and no new group other than water on the metal"], "is_a_saddle": true, "energy_kJ_per_mol": 89.9, "changing_bonds_ang": ["In–F 2.89"]}, {"between": ["the reactants' complex", "an intermediate with the bond whole, and no new group other than water on the metal"], "is_a_saddle": true, "energy_kJ_per_mol": 111.5, "changing_bonds_ang": ["As–H 1.66", "F–H 1.47", "O–H 1.02", "O–H 1.39"]}]}, "starts_in_the_search": 9153, "series": ["In(OH)₂(H₂O) bound to an element of group V, in which what changes is the group that leaves", "M(OH)₂(H₂O)–AsH₂, in which what changes is the element M", "In(OH)₂(H₂O)–AsH₂ with each etchant"], "structures_ang": {"the separate cluster": ["O -0.539 2.284 -0.703", "In -0.107 0.570 0.389", "O -0.529 -0.839 -1.438", "O -1.982 0.349 1.265", "As 2.180 -0.184 1.342", "H 0.273 2.638 -1.095", "H -0.407 -1.780 -1.226", "H -1.444 -0.767 -1.762", "H -1.946 -0.334 1.951", "H 2.767 -0.292 -0.064", "H 1.734 -1.646 1.341"], "the reactants' complex": ["O -0.910 1.863 -0.131", "In 0.624 0.829 0.831", "O 0.663 -1.199 -0.165", "O 1.818 1.404 -1.111", "As 2.283 1.276 2.761", "F 0.973 -0.491 -2.582", "O -2.067 -1.582 -0.148", "O -1.605 0.203 -2.143", "O -1.177 -0.203 2.055", "H -1.666 1.948 0.469", "H -0.242 -1.587 -0.113", "H 2.775 1.311 -0.980", "H 1.564 0.715 -1.806", "H 3.455 0.768 1.923", "H 2.016 -0.109 3.348", "H 0.815 -1.042 -1.154", "H -2.042 -0.996 -0.954", "H -2.651 -2.326 -0.354", "H -1.406 0.881 -1.439", "H -0.704 -0.082 -2.428", "H -1.665 -0.755 1.397", "H -0.849 -0.826 2.724"], "held point 1": ["O 1.727 0.796 0.279", "In 0.606 -0.888 -0.265", "O -1.242 0.062 -0.601", "O 1.117 -0.761 -2.502", "As 0.893 -3.349 0.472", "F -0.428 -0.997 3.171", "O -1.603 1.086 2.669", "O -1.084 0.565 -3.185", "O 0.145 2.597 1.367", "H 2.456 0.546 0.868", "H -1.276 0.867 -0.060", "H 0.339 -0.322 -2.954", "H 1.218 -1.635 -2.913", "H 1.871 -3.608 -0.673", "H 2.017 -2.974 1.435", "H -0.913 -0.147 2.949", "H -2.354 0.910 2.081", "H -0.989 1.686 2.150", "H -1.280 0.437 -2.206", "H -1.774 0.075 -3.657", "H 0.773 1.935 0.939", "H -0.221 3.118 0.636"], "intermediate 1": ["O 1.601 0.686 0.342", "In 0.487 -1.064 -0.004", "O -1.370 -0.235 -0.555", "O 1.088 -0.868 -2.313", "As 1.073 -3.569 0.292", "F -0.340 -0.905 2.291", "O -1.339 1.193 2.695", "O -0.883 0.882 -2.877", "O 0.033 2.653 1.047", "H 2.276 0.536 1.020", "H -1.688 0.355 0.144", "H 0.423 -0.251 -2.722", "H 0.984 -1.715 -2.776", "H 2.293 -3.443 -0.618", "H 1.897 -3.286 1.547", "H -0.825 0.056 2.488", "H -2.279 1.177 2.451", "H -0.880 1.830 2.046", "H -1.191 0.526 -1.985", "H -1.563 0.615 -3.513", "H 0.664 1.919 0.745", "H -0.462 2.909 0.254"], "saddle 1": ["O -2.689 1.331 -0.480", "In -0.701 0.796 -0.190", "O 0.658 2.220 -0.933", "O -0.912 2.326 1.687", "As 0.156 -1.094 1.388", "F -0.620 -0.365 -2.017", "O 0.613 -3.752 0.023", "O 1.457 3.560 1.180", "O -0.431 -2.929 -2.216", "H 0.081 -3.113 -3.018", "H 1.279 1.799 -1.546", "H -0.079 2.866 1.675", "H -1.634 2.958 1.543", "H -0.804 -1.150 2.547", "H 1.358 -0.520 2.092", "H -3.034 0.843 -1.242", "H 0.465 -2.640 0.700", "H 1.570 -3.893 -0.081", "H 2.199 3.115 1.615", "H 1.304 3.055 0.323", "H -0.494 -1.931 -2.158", "H 0.259 -3.484 -0.892"], "intermediate 2": ["O -1.767 0.549 0.445", "In -0.157 1.040 -0.779", "O 1.463 -0.186 -1.240", "O 0.897 1.601 1.158", "As -1.539 0.562 -3.134", "F 0.109 3.024 -1.274", "O 2.124 -2.065 0.507", "O 1.203 -0.567 2.611", "O -1.490 -1.087 2.509", "H -2.516 0.281 -0.110", "H 1.342 -0.558 -2.127", "H 1.765 2.007 1.007", "H 1.061 0.795 1.747", "H -0.754 0.507 -4.417", "H -2.301 -0.733 -3.234", "H 3.087 -2.164 0.469", "H 1.901 -1.374 -0.187", "H -2.618 1.536 -3.524", "H 0.248 -0.819 2.673", "H 1.578 -1.175 1.926", "H -1.997 -0.707 3.242", "H -1.637 -0.465 1.735"], "saddle 2": ["O 0.891 -1.558 0.810", "In -0.840 -0.451 0.583", "O -1.617 1.206 -0.384", "O -0.156 0.842 2.355", "As 1.897 1.289 -1.168", "F -2.320 -1.265 1.741", "O 2.333 -0.119 2.502", "O -1.445 -1.759 -1.214", "O -3.008 0.085 -2.355", "H 1.250 -1.798 -0.058", "H -0.857 1.713 -0.716", "H -0.192 1.790 2.144", "H 0.802 0.630 2.541", "H 2.536 2.206 -2.205", "H 3.094 1.355 -0.229", "H 1.934 -0.761 1.846", "H 2.519 -0.640 3.298", "H 2.385 0.019 -1.854", "H -1.885 -2.588 -0.966", "H -2.098 -1.238 -1.761", "H -2.704 0.390 -3.223", "H -2.520 0.649 -1.686"], "the products' complex": ["O -1.075 -1.073 -1.863", "In -1.104 0.522 -0.501", "O -3.310 -0.079 0.006", "O 1.130 0.922 -0.917", "As 2.291 0.060 2.625", "F -1.715 1.973 -1.876", "O -0.475 -1.146 1.006", "O -1.072 1.716 1.196", "O 1.486 -1.223 -2.479", "H -1.609 -0.847 -2.640", "H -3.812 -0.401 -0.761", "H 1.653 0.931 -0.099", "H -0.223 -1.967 0.553", "H 3.550 -0.670 3.065", "H 3.047 1.102 1.812", "H 0.319 -0.882 1.524", "H -3.834 0.654 0.369", "H 2.217 0.928 3.872", "H -1.299 2.623 0.943", "H 1.468 0.153 -1.457", "H 1.872 -2.008 -2.063", "H 0.495 -1.288 -2.316"], "saddle 3": ["O 2.110 0.912 -1.958", "In 0.419 0.343 -0.864", "O 1.791 0.475 0.990", "O 1.227 -1.893 -0.738", "As -1.966 -0.016 -1.835", "F -0.624 -0.192 1.412", "O -0.423 -2.763 1.190", "O 0.041 2.589 -0.206", "O -1.796 2.101 1.701", "H 1.866 1.013 -2.890", "H 2.468 -0.221 1.006", "H 1.048 -2.343 -1.579", "H 0.668 -2.363 -0.059", "H -1.438 -0.177 -3.260", "H -1.911 -1.519 -1.575", "H 1.074 0.176 1.599", "H -0.572 -1.797 1.390", "H 0.007 -3.128 1.978", "H 0.818 3.001 0.203", "H -0.659 2.566 0.504", "H -1.456 1.165 1.657", "H -2.692 2.068 1.333"], "intermediate 3": ["O 2.450 0.320 1.176", "In -1.078 -1.363 0.437", "O 0.222 -1.672 -1.356", "O -1.194 0.728 0.388", "As -2.978 -3.087 0.726", "F 0.607 -1.560 1.649", "O 0.549 2.274 1.743", "O 1.959 0.256 -1.526", "O -0.138 2.017 -1.723", "H 1.853 -0.437 1.388", "H -0.278 -1.712 -2.188", "H 0.923 -0.940 -1.473", "H -2.113 1.003 0.527", "H -2.175 -4.135 -0.042", "H -3.666 -2.585 -0.542", "H 1.903 1.100 1.428", "H -0.144 1.707 1.306", "H 0.318 2.277 2.684", "H 1.312 0.993 -1.650", "H 2.225 0.318 -0.572", "H 0.026 2.927 -1.432", "H -0.581 1.572 -0.948"], "saddle 4": ["O 1.786 -1.874 0.073", "In -0.174 -2.146 -0.607", "O -0.304 -4.041 -1.409", "O -0.331 1.571 1.900", "As -1.737 -1.006 1.111", "F -0.180 -0.932 -2.320", "O -1.238 2.878 -0.276", "O 1.941 0.675 0.720", "O 0.667 1.512 -1.640", "H 2.428 -2.144 -0.601", "H -1.236 -4.301 -1.472", "H -0.683 2.163 1.177", "H -1.065 0.420 1.660", "H -3.080 -0.822 0.463", "H -2.060 -2.004 2.186", "H 0.558 1.277 1.562", "H -1.058 3.826 -0.365", "H 2.837 0.906 1.005", "H -0.576 2.427 -0.866", "H 1.954 -0.310 0.497", "H 0.332 0.634 -1.944", "H 1.217 1.294 -0.854"]}, "run_times": ["search by a learned potential (OrbMol-v2) plus a model of solvation, 6 runs (11 to 22 atoms): 110 to 1,537 s each on 16 vCPUs (AMD EPYC, Intel Xeon).", "convergence of saddles, with the descents to their ends, by B3LYP-D4 in C-PCM water, in PySCF, 10 runs (22 atoms): 245 to 873 s each on 8 vCPUs (AMD EPYC, Intel Xeon).", "relaxation of the lowest candidates by B3LYP-D4 in C-PCM water, in PySCF, 7 runs (22 atoms): 188 to 583 s each on 8 vCPUs (AMD EPYC, Intel Xeon).", "vibrations by B3LYP-D4 in C-PCM water, in PySCF, 12 runs (22 atoms): 428 to 855 s each on 16 vCPUs (AMD EPYC, Intel Xeon).", "def2-TZVPD single points in PySCF, in four functionals in SMD water, and in ωB97M-V also in C-PCM and a vacuum, 22 runs (2 to 22 atoms): 11 to 782 s each on 4 vCPUs (AMD EPYC, Intel Xeon).", "relaxation of the lowest candidates by B3LYP-D4 in C-PCM water, in PySCF, 10 runs (2 to 11 atoms): 12 to 184 s each on 4 vCPUs (AMD EPYC, Intel Xeon).", "vibrations by B3LYP-D4 in C-PCM water, in PySCF, 6 runs (2 to 11 atoms): 7 to 252 s each on 4 vCPUs (AMD EPYC, Intel Xeon).", "search by a learned potential (OrbMol-v2) plus a model of solvation, 3 runs (2 to 9 atoms): 11 to 129 s each on 4 vCPUs (AMD EPYC)."]}